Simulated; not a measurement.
{"formula": "MnF2", "space_group": "P4_2/mnm", "property": "sound speeds, the Debye temperature, and rough estimates of the thermal conductivity", "method": {"name": "Christoffel's equation for sound, starting from the crystal as relaxed in BEEF-vdW", "program": "VASP 6.6.1", "run_in": "BEEF-vdW", "by_quantity": ["Debye temperature, longitudinal speed of sound, transverse speed of sound: BEEF-vdW, from the elastic constants"], "in_general": "The elastic constants, from strained cells in the ground state's own method, give the speeds and the Debye temperature. Cahill's model gives the conductivity of a glass, and Slack's formula a rough one for the crystal, with no scattering calculated and the anharmonicity guessed from Poisson's ratio. In our test on 51 measured crystals, with r²SCAN's elastic constants, Slack's was typically off by a factor of 2.6, either way. The ground state's own program gives the stresses. Our own scripts fit the elastic constants to them, and apply the published formulas."}, "values": {"longitudinal_sound_speed_of_a_polycrystal_in_km/s": 5.62, "shear_sound_speed_of_a_polycrystal_in_km/s": 2.73, "Debye_mean_of_the_sound_speeds_in_km/s": 2.99, "highest_sound_speed_in_any_direction_in_km/s": 6.28, "lowest_sound_speed_in_any_direction_in_km/s": 1.67, "acoustic_impedance_of_a_polycrystal_in_MRayl": 20.7, "Debye_temperature_from_the_elastic_constants_in_K": 370, "least_lattice_thermal_conductivity_at_300_K_by_Cahill's_model_in_W/(m_K)": 0.94, "lattice_thermal_conductivity_at_300_K_by_Slack's_formula_in_W/(m_K)": 2.6}, "structure": {"cell": {"a": 4.99, "c": 3.355}, "sites": [["Mn", "2a", 0, 0, 0], ["F", "4f", 0.3039, 0.3039, 0]], "relaxed_in": "BEEF-vdW", "starting_structure": "a measured one from the Crystallography Open Database"}, "notes_on_the_results": {"notes": ["Sound, from the elastic constants by VASP's BEEF-vdW: in a polycrystal 5.62 km/s lengthwise and 2.73 in shear, from a bulk modulus of 79.9 GPa, a shear modulus of 27.5 GPa and a density of 3.69 g/cm³. Its acoustic impedance is 20.7 MRayl.", "The three waves' speeds in km/s are 5.01, 4.06 and 2.71 along a; 6.28, 2.71 and 2.71 along c. Over all directions they range from 1.67 to 6.28.", "Debye temperature: 370 K, from a mean speed of 2.99 km/s, which is over the single crystal's directions and weights the slowest waves most.", "Cahill's model gives 0.94 W/(m K) at 300 K for the conductivity that its lattice would have as a glass, which is roughly the least that it could have.", "Slack's formula gives 2.6 W/(m K) at 300 K, for 6 atoms in the primitive cell and a Grüneisen parameter of 2.10, which is only guessed from Poisson's ratio, 0.35. No scattering of phonons was calculated."]}, "run_times": {"this_calculation": ["The learned potential PET-OMat, finite-difference Hessian to precondition DFT's relaxation, 5 runs (6 atoms): 8 to 10 s each on 4 vCPUs (AMD EPYC), summing to 46 s.", "VASP, BEEF-vdW relaxation in a fixed cell for the elastic constants, 5 runs (6 atoms, 192 k-points, spin-polarised): from 78 s (2 steps) to 4.3 min (3 steps) on 16 vCPUs, summing to 14 min.", "Together these used 3.8 vCPU-hours."]}}